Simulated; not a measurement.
{"formula": "Pt4Cu3Ga2", "space_group": "C2/m", "property": "optical response and colour of a metal", "method": {"name": "r²SCAN", "program": "dft", "known_error": "In our tests on 21 metals, its reflectance near 633 nm missed the measured one by 4 percentage points in the median, but by 19 to 28 in copper, TiN and AuAl₂, and in an earlier test by 38 in VN."}, "notes": ["The spectrum is that of independent particles, without local fields or spin–orbit coupling. The free electrons' damping isn't calculated, but taken as 0.1 eV. The transitions between bands are smeared by 0.1 eV, and their lifetimes, which would smooth peaks and dips, are left out.", "A reflectance is a flat surface's at normal incidence, and the colour is that of its mirror reflection in daylight. They and ε are means over polarisations. The film is free-standing and has that mean ε, and the sunlight is AM1.5G. The sphere is far smaller than the wavelength, and a value for a range is a mean over photon energy.", "r²SCAN puts the filled d bands of Cu too high, so any transitions from them begin too low, in a true metal by some tenths of an eV.", "The lowest plasmon is taken as the first energy at which ε₁ rises through zero with an ε₂ under 2, or under 5 if that zero is sharp."], "values": {"unscreened_plasma_energy_of_free_electrons_eV": 5.99, "least_unscreened_plasma_energy_over_polarisations_eV": 4.32, "polarisation_of_plasmon_and_onset": "in the direction in which the crystal conducts best", "lowest_plasmon_eV": null, "interband_onset_eV": null, "reflectance_percent": {"450 nm": 49, "550 nm": 60, "633 nm": 65, "650 nm": 65}, "permittivity_at_633_nm": {"ε1": -10, "ε2": 19}, "interband_ε2": {"0.5 eV": 55, "0.75 eV": 42, "1 eV": 25, "1.25 eV": 20, "1.5 eV": 22, "2 eV": 17, "3 eV": 9.3, "5 eV": 6.9}, "plasmonic_quality_−ε1/ε2_at_633_nm": 0.53, "colour_CIELAB": {"L*": 82, "a*": 1, "b*": 11, "C*": 11}, "sunlight_absorbed_by_an_opaque_piece_percent": 35, "daylight_through_a_10_nm_film_percent": 29, "width_of_hyperbolic_range_eV": 0.0, "absorption_of_a_small_sphere_in_water_um2_per_um3": {"400 to 700 nm": 21, "700 to 1350 nm": 4.9}, "mean_interband_ε2_from_800_to_2500_nm": 31}, "structure": {"cell": {"a": 7.724, "b": 4.022, "c": 8.023, "beta": 97.04}, "sites": [["Pt", "4i", 0.0035, 0, 0.327], ["Pt", "4i", 0.3298, 0, 0.1121], ["Cu", "2a", 0, 0, 0], ["Cu", "4i", 0.3388, 0, 0.4634], ["Ga", "4i", 0.3321, 0, 0.778]], "relaxed_in": "r²SCAN", "starting_structure": "a calculated one from the Alexandria database"}, "ground_state": {"method": "r²SCAN", "program": "dft", "energy_above_hull_meV_per_atom": 47, "magnetic_order": "none"}, "notes_on_the_results": {"notes": ["The free electrons' plasma energy is 5.99 eV (7.0 at 14° from a, 6.3 along b and 4.3 at 21° from c). The plasmon is given for light polarised in the direction in which the crystal conducts best. That polarisation's ε₁ first rises through zero at 3.98 eV, but with an ε₂ of 6.7 that is too damped to count as a plasmon. That polarisation has no plasmon up to 24 eV.", "For light polarised in the direction in which the crystal conducts best, the ε₂ of the transitions between bands is already over 1 at 0.3 eV, the lowest energy that is looked at, so no onset is given.", "At 633 nm, depending on the polarisation, the reflectance runs from 63 to 68%, a contrast of 5 points.", "The absorption of a small sphere of it in water has no strong, clear peak between 0.5 and 5 eV, but rises to 52 μm² per μm³ by 5 eV. The sphere's plasmon needs ε₁ near −3.5 and a small ε₂.", "From 6.63 eV to 7.74 eV, ε₁ is negative for one polarisation and positive for another, and that is the widest of several such stretches. But to count as hyperbolic it has to be larger in size than ε₂ in both, and no such range is 0.05 eV wide. Within that stretch it comes nearest at 7.08 eV, where ε is −0.20 + 5.9i at 14° from a and 0.68 + 6.3i at 21° from c."]}, "run_times": {"this_property": ["r²SCAN single point with independent-particle optics (9 atoms, 540 k-points, 270-point k-mesh for the optics, 139 bands, k·p interpolation between the k-points): 3.1 min on 4 vCPUs (AMD EPYC)."]}}